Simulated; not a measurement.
{"formula": "Ca2YOsO6", "space_group": "P2_1/c", "property": "effective masses", "method": {"name": "r²SCAN without spin–orbit coupling or phonons, as the bare bands' conductivity masses, averaged over each edge's carriers at 300 K", "program": "The DFT code and BoltzTraP2 26.3.1", "known_error": "We have no test on magnets or on bands as narrow as its holes', whose masses depend strongly on the functional, and whose real carriers often hop as small polarons."}, "notes": ["A carrier's mass is the harmonic mean over directions.", "The distance to the next band is the least at one k-point, among the states within 0.1 eV of the edge.", "Spin–orbit coupling on its heavy atoms can change the masses markedly.", "The moments are held in their order, which a real crystal may have lost at 300 K. Another order, even of nearly the same energy, can halve or double a heavy mass.", "Values are capped at 50 mₑ. A heavier mass is only rough, and the interpolation's noise can make it far too light.", "Coordinates of k are in the reciprocal axes of the conventional cell.", "The remaining notes are on the crystal's structure and ground state.", "A non-collinear magnetic order, of which none was calculated, may be lower.", "With spin–orbit coupling a gap in r²SCAN is usually too narrow, so it needn't be nearer the real one than the gap without.", "The magnetic orders were compared without spin–orbit coupling, which is strong on Os, and can change which is lowest.", "r²SCAN can choose the wrong magnetic order, or give one to a crystal that really has none."], "caution": "Some of these results are doubtful; see the notes after them.", "structure": {"cell": {"a": 5.556, "b": 5.78, "c": 9.696, "beta": 124.5}, "sites": [["Ca", "4e", 0.2653, 0.0562, 0.7488], ["Y", "2a", 0, 0, 0], ["Os", "2d", 0.5, 0, 0.5], ["O", "4e", 0.1576, 0.0452, 0.2681], ["O", "4e", 0.2683, 0.6856, 0.0544], ["O", "4e", 0.3836, 0.2169, 0.0623]], "relaxed_in": "r²SCAN", "starting_structure": "a calculated one from the Alexandria database"}, "values": {"electron_mass_mₑ": 1.2, "electron_masses_by_direction_mₑ": {"along b": 0.65, "along a": 1.0, "normal to the ab plane": "over 50"}, "electron_density_of_states_mass_mₑ": 2.4, "effective_density_of_conduction_states_at_300_K_per_cm3": 9.2e+19, "conduction_bottom_at": "zone-boundary point k = (0, 0, 0.5)", "distance_to_the_next_conduction_band_of_its_spin_eV": 0.25, "hole_mass_mₑ": 3.5, "hole_masses_by_direction_mₑ": {"along b": 2.2, "at 3° from a": 3.0, "at 3° from the normal to the ab plane": 19}, "hole_density_of_states_mass_mₑ": 3.9, "effective_density_of_valence_states_at_300_K_per_cm3": 2e+20, "valence_top_at": "zone-boundary point k = (0.5, 0.5, 0)", "distance_to_the_next_valence_band_of_its_spin_eV": 0.11}, "ground_state": {"method": "r²SCAN", "program": "dft", "energy_above_hull_meV_per_atom": 4, "magnetic_order": "antiferromagnetic"}, "notes_on_the_results": {"notes": ["Electrons, whose edge lies at the zone-boundary point k = (0, 0, 0.5): 0.65 mₑ along b, 1.00 along a and 540 normal to the ab plane, with a harmonic mean of 1.19. Their density-of-states mass, with all bands and valleys, is 2.38 mₑ. At the edge's own wavevector, the next band of its spin lies 0.44 eV higher. Among the states within 0.1 eV of the edge, that vertical distance falls to about 0.25 eV.", "The gap of these bands, 1.15 eV, is well under HSE06's, 2.37, so their edges may be other states than the real ones, or have other shapes.", "The remaining notes are on the crystal's structure and ground state.", "Without a U, the gap in r²SCAN of a compound with moments on an open d shell can be several times too narrow."]}, "run_times": {"this_property": ["r²SCAN single point with band energies, 5 runs (20 atoms, 150 k-points, spin-polarised): from 40 s (bands at 302 k-points) to 1.9 min (bands at 320 k-points) on 16 vCPUs, summing to 5.3 min.", "BoltzTraP2, band interpolation and Boltzmann transport (20 atoms, 12 bands, 624 irreducible k-points): 10 s on 4 vCPUs (AMD EPYC).", "Together these used 85 vCPU-minutes."]}}